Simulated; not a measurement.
{"formula": "GaPO4", "space_group": "P3_121", "property": "point defect", "of": {"defect": "interstitial Ga"}, "method": {"name": "r²SCAN supercell at one k-point, searched from several starting structures in PBEsol, relaxed in VASP, given its energies by single points in our DFT code, corrected for its size, and set against HSE06's band edges", "program": "VASP 6.6.1 for the supercells' structures, with our DFT code for their energies, our DFT code for the band edges and the permittivity, and pydefect 0.10.1 for the correction", "known_error": "This sort of defect wasn't checked systematically, but donors' levels deeper than 0.1 eV were 0.4 eV from measured ones on average, and anion vacancies' 0.6 eV; formation energies were 0.5 eV off for Schottky and Frenkel pairs, nearly all in halides, and a like calculation of neutral oxygen vacancies was 0.8 eV off. All those tests but the oxygen vacancies' had VASP's energies for the supercells, and not our DFT code's. The cells weren't relaxed again in our DFT code, which would usually change the energies only slightly. A capture's relaxation and emission peak are more sensitive to that."}, "notes": ["Charges from +3 to +1 were calculated, in a supercell of 72 atoms whose images lie 9.8 Å apart. There, at one mean-value k-point, away from Γ, VASP relaxed eight defect structures with PBEsol, and then, with r²SCAN, the best at each charge that the defect held. A relaxation stops, often at its first step in the second functional, once it is predicted to gain under 4 meV more in the first or 8 meV in the second, and that gain is counted. One that runs out of steps may have up to 50 meV left. The size correction (after Kumagai and Oba) uses a static permittivity of 5.5 to 5.6 by axis.", "The remaining notes are on the crystal's structure and ground state.", "The gap in r²SCAN is typically 20 to 30% too narrow, by our tests."], "caution": "Some of these results are doubtful; see the notes after them.", "structure": {"cell": {"a": 4.904, "c": 11.082}, "sites": [["Ga", "3a", 0.4561, 0, "1/3"], ["P", "3b", 0.4559, 0, "5/6"], ["O", "6c", 0.0886, 0.6808, 0.2746], ["O", "6c", 0.1343, 0.7259, 0.7951]], "relaxed_in": "r²SCAN", "starting_structure": "a measured one from the Crystallography Open Database"}, "values": {"host_band_gap_eV": 6.68, "stable_charges": [3, 1], "further_charges_may_be_stable": true, "transition_levels": [{"charges": "+3/+1", "above_valence_band_eV": 2.55, "below_conduction_band_eV": 4.13}], "formation_energy_with_fermi_level_at_valence_band_top_eV": {"+3": -6.01, "+2": -3.2, "+1": -0.9}, "formation_energy_with_fermi_level_in_mid_gap_eV": 2.44, "growth_for_these_energies": {"favours_the_defect": "most", "chemical_potentials_from_elements_at_0_K_eV": {"Ga": -0.42}, "in_equilibrium_with": ["solid Ga₃O₃(PO₄) from the Materials Project", "solid GaP from the Materials Project"]}, "opposite_growth": {"chemical_potentials_from_elements_at_0_K_eV": {"Ga": -4.3}, "in_equilibrium_with": ["O₂ gas at 1000 K and 1 bar", "solid GaP₃O₉ from the Materials Project"], "adds_to_formation_energy_eV": 3.88}, "capture_of_a_carrier": {"charge_before": 3, "captures": "electron", "zero_phonon_line_eV": 3.88, "relaxation_energy_eV": 1.74, "mean_phonon_energy_meV": 41, "huang_rhys_factor": 42.5, "classical_barrier_to_nonradiative_capture_eV": 0.66, "emission_peak_if_radiative_eV": 2.14, "emission_width_at_300_K_eV": 0.77}}, "ground_state": {"method": "r²SCAN", "program": "our DFT code", "energy_above_hull_meV_per_atom": 0, "magnetic_order": "none"}, "notes_on_the_results": {"notes": ["Aligned by the mean electrostatic potential, HSE06's valence-band top lies 0.86 eV below r²SCAN's, and its conduction-band bottom 0.43 eV above r²SCAN's, whose gap is 5.39 eV with the supercell's settings. Unless it is said below, a deep level stays put while those edges move, so its depth changes by that edge's shift.", "The formation energies and levels are from single points in our DFT code with r²SCAN, at the same k-point, on the structures that VASP relaxed: the perfect cell's and the defect's at charges of +3, +2 and +1. The elements' energies are our DFT code's too, as the chemical potentials are. The structures, the spins, the orbitals that decide which states count, the band masses and the relaxation that follows a capture are VASP's. So are r²SCAN's own gap and band edges above, and the energy by which the perfect crystal traps a carrier, which therefore compares only roughly with the energies here.", "The level (+3/+1) takes more than one electron at once (negative U), and there the charge +2 lies 0.25 eV higher. It isn't known whether the defect can turn negative.", "At a charge of +3, it has 6 O at 1.95 to 2.12 Å. At a charge of +1, it has 3 O at 2.19 to 2.53 Å, and one O atom has moved 0.7 Å away from it.", "From its element at 0 K, whatever else that would form, it costs 0.42 eV less.", "At a charge of +3 the defect can capture an electron from the conduction-band bottom, which frees 3.88 eV. The atoms then move, by 6.7 amu^½ Å in mass-weighted distance, and give 1.74 eV to phonons, so the emission peaks at 2.14 eV. Of that relaxation, 0.37 eV is the correction for the cell's size, mostly for the ions' polarisation beyond it. The motion and its forces are only those within the cell. By the forces that set off that motion, the phonons' mean energy is 41 meV, and so the Huang–Rhys factor is 43. That makes the band 0.63 eV wide at half its height in the cold, and 0.77 eV at 300 K. The two states' parabolas cross 0.66 eV up, which is the classical barrier to capture without light. Any error in HSE06's gap passes into these energies. This capture is at the level (+3/+2), 2.81 eV above the valence-band top and 3.88 eV below the conduction-band bottom. That isn't among the levels above, since the state at a charge of +2 misses being stable by 0.25 eV where it comes nearest. In that state, with one unpaired electron and 56% of the atoms' spin on one Ga, it has 5 O at 2.15 to 2.24 Å. Stiff modes rule the phonons' mean energy, so the Huang–Rhys factor is a lower bound. The electron is taken from its band's edge, though by this method it first traps itself in this crystal, by 0.41 eV, which would lower the zero-phonon line by as much. In our tests in GaN, this method's emission peaks were 0.15 to 0.9 eV too low.", "These further numbers aren't settled. With a calculated band mass of 0.5 free-electron masses, a hydrogen-like model would bind the electron at a charge of 0 by roughly 0.22 eV.", "No charge more negative than +1 was calculated. The defect may rearrange again to take more carriers, so which of those are stable isn't known.", "These numbers aren't settled, and are only for information. With the Fermi level at the valence-band top, the formation energy came out at 5.56 eV or less at a charge of 0. A bound isn't a run's energy, but that of the next charge with a weakly bound carrier added.", "O₂ is taken as no richer than at 1000 K and 1 bar, and all else is at 0 K. With the Fermi level less than 2.00 eV above the valence-band top its energy is below zero, so it would form until it had pushed the Fermi level back.", "The size correction reaches 3.6 eV, so the energy at a charge of +3 and +2 is less sure. Each charge's spin was chosen at a k-point that splits degenerate levels, and in PBEsol unless another came close there, so a higher one may be the true one. Only its likeliest places were calculated, so a lower one may have been missed. Only the nearest neighbours are listed, so longer bonds may be left out. HSE06 often makes so wide a gap too narrow, by a few tenths of an eV or, in the widest, by over 2 eV, so levels may lie further from one edge or both than is given, and one just inside the true gap may be missed. The edges' error also passes into the formation energies of charged states, and of those with a shallow or localised carrier."]}, "run_times": {"this_property": ["Our DFT code, r²SCAN single point, 5 runs: from 16 s (18 atoms, 50 k-points) to 71 s (73 atoms, 1 k-point, spin-polarised, charged cell) on 4 vCPUs (Intel Xeon), summing to 3.7 min.", "Our DFT code, HSE06 single point with band energies (18 atoms, 36 k-points, bands at 1 k-point): 44 s on 16 vCPUs (AMD EPYC).", "Our DFT code, r²SCAN single point with band energies (18 atoms, 108 k-points, bands at 4 k-points): 16 s on 4 vCPUs (AMD EPYC).", "Our DFT code, r²SCAN DFPT Γ-point phonons, permittivity and Born charges with their ground state (18 atoms, 50 k-points, further k-points of its own for the field's response): 2.3 min on 4 vCPUs (Intel Xeon Platinum 8259CL).", "pydefect, finite-size charge corrections, 13 runs: 2 to 3 s each on 4 vCPUs, summing to 29 s.", "Its runs, timed or not, include those on the perfect crystal, and any on an element, but not those behind its hull of competing phases."]}}